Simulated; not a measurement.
{"material": "amorphous HfO₂", "defect": "Pb in place of Hf", "method": "These results are calculated by density functional theory, in the hybrid HSE06 unless a key names another functional. The film is modelled by 6 periodic cells, with no surface, which were chosen from 12 for a low energy and a wide gap. First the learned potential PET-MAD-S 1.6 quenched them from the melt at about 70 K/ps, with springs to keep hot anions from pairing. r²SCAN then aged each by keeping whichever of over 100 local disturbances lowered it, and r²SCAN+rVV10 relaxed it to zero stress. Plain r²SCAN then relaxed its atoms once more. Each site is a random Hf atom of a cell. The film only relaxes about the defect, and isn't melted or annealed with it, so an impurity that was there during growth may be bonded otherwise. Our plane-wave PAW DFT code relaxed each charge at fixed volume and spin, first in r²SCAN (500 eV) from distorted starts and from the neighbouring charges' structures, and then in HSE06 (450 eV) from the best of those, at Γ. Spin–orbit coupling and zero-point motion are left out. Charged cells have Kumagai and Oba's correction, and vertical levels that of Gake et al., both in our own code, with the film's dielectric constants from perturbation theory in r²SCAN, at Γ in one to three of its cells.", "known_error": "In our tests, mostly on vacancies, H and main-group guests in oxides and nitrides, a site's thermodynamic level in HSE06 moved by 0.05 eV in VASP at the same structures (root mean square), by 0.2 in a cell four times as large, and by 0.2 with 60% more starts, which moved a mean of six sites by 0.1. Most hardly moved, and a few by 1 eV or more. Those starts moved HSE06's vertical levels by 0.4 eV, and formation energies in both HSE06 and r²SCAN by 0.2, apart from two sites in Si₃N₄. Where we compared them, HSE06's gaps of such cells lay from about 1.5 eV under measured ones (SiO₂ and AlN) to about 1 over (Nb₂O₅), so whether a level near an edge is in a real film's gap isn't settled.", "check_against_measurements": "In HSE06, eleven vertical levels in amorphous oxides were 0.9 eV from measured absorption, photoemission and detrapping energies (root mean square), which misses our bar of 0.6, though an absorption also has the attraction that these leave out. The error in a change was 1.2 eV, against 2.1 for predicting none. HSE06's thermodynamic levels in two silicate glasses failed against redox potentials in melts: under 80% of pairs were in order, and changes were worse than predicting none. A melt compensates each charge and these cells don't, and the errors follow the defect's charge, by about 1 eV for each unit.", "definitions": "A level is the Fermi level at which two relaxed charges are equal in energy, whatever barrier lies between them. A vertical level keeps the atoms of its first charge, and has no attraction between electron and hole. Each method's edges are its own highest filled and lowest empty levels of the same cell with nothing added. They can be tail states, and they and the film's own traps can lie on the miscoordinated atoms that a fast quench leaves. U is the level at which a charge gains an electron less that at which it loses one. It is given only at sites where every carrier is on or beside the defect, and the spin on the Pb changes in both steps with no bond between anions made or broken, so its mean needn't be the difference of the mean levels. A carrier counts as spread if under about half of it lies in a sphere of 15 atoms' volume. So small a cell can't hold a shallow, hydrogen-like state. A state with no unpaired electron is spin-restricted. Each method has its own state of each charge, which is the lowest that it found, except that one with a spread carrier has to be 0.7 eV lower to count, and one with a carrier trapped elsewhere 0.5 eV. Charges that weren't tried can be lower, as the film itself can trap further carriers. A bond is any contact within 0.45 Å of the covalent radii's sum that no third atom bridges at over 80°. Formation energies have the Fermi level at the method's own valence edge, and exchange atoms with fcc Pb and hcp Hf. They leave out what the glass itself gained, where undoing the defect shows a gain. If the Pb held all the change, its formal valence would be the charge plus 4.", "charges_tried": ["+1", "0", "−1", "−2"], "sites": 5, "further_sites_left_out_as_their_cells_began_to_crystallise_in_the_search": ["site 2 of 6"], "levels": [{"charges": "+1/0", "above_valence_edge_in_hse06_ev": {"mean": 0.79, "standard_deviation": 0.16, "sites": 5}, "below_conduction_edge_in_hse06_ev": {"mean": 4.86, "standard_deviation": 0.22, "sites": 5}, "above_valence_edge_by_site_in_hse06_ev": [0.72, 0.61, 0.82, 0.75, 1.05], "above_valence_edge_in_r2scan_ev": {"mean": 0.19, "standard_deviation": 0.15, "sites": 5}, "notes_on_hse06": ["At all 5 sites the spin changes on the atoms beside the Pb, and hardly on the Pb itself."]}, {"charges": "0/−1", "above_valence_edge_in_hse06_ev": {"mean": 2.85, "standard_deviation": 0.24, "sites": 5}, "below_conduction_edge_in_hse06_ev": {"mean": 2.8, "standard_deviation": 0.26, "sites": 5}, "above_valence_edge_by_site_in_hse06_ev": [3.0, 2.72, 3.02, 3.04, 2.48], "above_valence_edge_in_r2scan_ev": {"mean": 1.98, "standard_deviation": 0.24, "sites": 5}}, {"charges": "−1/−2", "above_valence_edge_in_hse06_ev": {"mean": 2.18, "standard_deviation": 0.31, "sites": 5}, "below_conduction_edge_in_hse06_ev": {"mean": 3.48, "standard_deviation": 0.26, "sites": 5}, "above_valence_edge_by_site_in_hse06_ev": [2.46, 2.28, 1.8, 2.45, 1.9], "above_valence_edge_in_r2scan_ev": {"mean": 1.41, "standard_deviation": 0.36, "sites": 5}}, {"charges": "0/−2", "above_valence_edge_in_hse06_ev": {"mean": 2.52, "standard_deviation": 0.23, "sites": 5}, "below_conduction_edge_in_hse06_ev": {"mean": 3.14, "standard_deviation": 0.21, "sites": 5}, "above_valence_edge_by_site_in_hse06_ev": [2.73, 2.5, 2.41, 2.75, 2.19], "above_valence_edge_in_r2scan_ev": {"mean": 1.69, "standard_deviation": 0.25, "sites": 5}}], "vertical_levels": [{"from_charge": "+1", "to_charge": "0", "above_valence_edge_in_hse06_ev": {"mean": 2.48, "standard_deviation": 0.33, "sites": 5}, "below_conduction_edge_in_hse06_ev": {"mean": 3.18, "standard_deviation": 0.39, "sites": 5}, "above_valence_edge_by_site_in_hse06_ev": [2.12, 2.16, 2.8, 2.5, 2.8]}, {"from_charge": "0", "to_charge": "+1", "above_valence_edge_in_hse06_ev": {"mean": -0.19, "sites": 1}, "below_conduction_edge_in_hse06_ev": {"mean": 5.8, "sites": 1}, "above_valence_edge_by_site_in_hse06_ev": [null, null, null, null, -0.19], "notes_on_hse06": ["At 4 of the 5 sites there is no value, as a carrier lay away from the defect, the orbital nearest the gap wasn't the defect's, the changed state wasn't found on it, or a calculation failed. The mean leaves such sites out.", "At 1 of the 5 sites it lies within the valence band."]}, {"from_charge": "0", "to_charge": "−1", "above_valence_edge_in_hse06_ev": {"mean": 4.45, "standard_deviation": 0.26, "sites": 5}, "below_conduction_edge_in_hse06_ev": {"mean": 1.21, "standard_deviation": 0.34, "sites": 5}, "above_valence_edge_by_site_in_hse06_ev": [4.42, 4.1, 4.77, 4.34, 4.61]}, {"from_charge": "−1", "to_charge": "0", "above_valence_edge_in_hse06_ev": {"mean": 1.43, "standard_deviation": 0.32, "sites": 5}, "below_conduction_edge_in_hse06_ev": {"mean": 4.22, "standard_deviation": 0.31, "sites": 5}, "above_valence_edge_by_site_in_hse06_ev": [1.61, 1.41, 1.45, 1.77, 0.91]}, {"from_charge": "−1", "to_charge": "−2", "above_valence_edge_in_hse06_ev": {"mean": 3.52, "standard_deviation": 0.14, "sites": 5}, "below_conduction_edge_in_hse06_ev": {"mean": 2.13, "standard_deviation": 0.14, "sites": 5}, "above_valence_edge_by_site_in_hse06_ev": [3.52, 3.55, 3.57, 3.67, 3.28]}, {"from_charge": "−2", "to_charge": "−1", "above_valence_edge_in_hse06_ev": {"mean": 0.92, "standard_deviation": 0.51, "sites": 5}, "below_conduction_edge_in_hse06_ev": {"mean": 4.73, "standard_deviation": 0.48, "sites": 5}, "above_valence_edge_by_site_in_hse06_ev": [1.52, 0.68, 0.41, 1.42, 0.59]}], "u_by_charge_in_hse06_ev": {"−1": {"mean": -0.68, "standard_deviation": 0.31, "sites": 5}}, "states_in_hse06": [{"charge": "+1", "sites_by_where_its_carriers_lie": {"on or beside the defect": 5}, "sites_where_it_is_the_lowest_of_the_charges_tried_somewhere_in_the_gap": 5, "sites_by_unpaired_electrons": {"1": 5}, "sites_by_element_with_most_spin": {"O": 5}, "spin_on_the_added_Pb_where_the_state_has_unpaired_electrons": {"mean": -0.01, "standard_deviation": 0.01, "sites": 5}, "bonds_of_the_added_Pb": {"O": {"mean_number": 6.4, "mean_length_angstrom": 2.19}}, "formation_energy_in_r2scan_ev": {"mean": 8.57, "standard_deviation": 0.36, "sites": 5}}, {"charge": "0", "sites_where_it_is_the_lowest_of_the_charges_tried_somewhere_in_the_gap": 5, "sites_by_unpaired_electrons": {"0": 5}, "bonds_of_the_added_Pb": {"O": {"mean_number": 6.0, "mean_length_angstrom": 2.17}}, "formation_energy_in_r2scan_ev": {"mean": 8.76, "standard_deviation": 0.26, "sites": 5}}, {"charge": "−1", "sites_by_where_its_carriers_lie": {"on or beside the defect": 5}, "sites_where_it_is_the_lowest_of_the_charges_tried_somewhere_in_the_gap": 0, "sites_by_unpaired_electrons": {"1": 5}, "sites_by_element_with_most_spin": {"Pb": 4, "O": 1}, "spin_on_the_added_Pb_where_the_state_has_unpaired_electrons": {"mean": 0.31, "standard_deviation": 0.02, "sites": 5}, "bonds_of_the_added_Pb": {"O": {"mean_number": 5.4, "mean_length_angstrom": 2.29}}, "formation_energy_in_r2scan_ev": {"mean": 10.74, "standard_deviation": 0.45, "sites": 5}}, {"charge": "−2", "sites_by_where_its_carriers_lie": {"on or beside the defect": 5}, "sites_where_it_is_the_lowest_of_the_charges_tried_somewhere_in_the_gap": 5, "sites_by_unpaired_electrons": {"0": 5}, "bonds_of_the_added_Pb": {"O": {"mean_number": 4.0, "mean_length_angstrom": 2.37}, "Hf": {"mean_number": 0.4, "mean_length_angstrom": 3.2}}, "formation_energy_in_r2scan_ev": {"mean": 12.15, "standard_deviation": 0.64, "sites": 5}}], "film": {"cells": 6, "atoms_in_a_cell": {"Hf": 36, "O": 72}, "atoms_of_all_its_cells_by_number_of_bonds_in_r2scan": {"Hf": {"5": 4, "6": 77, "7": 113, "8": 20, "9": 2}, "O": {"2": 9, "3": 265, "4": 152, "5": 6}}, "density_in_r2scan_rvv10_g_per_cm3": 9.64, "static_dielectric_constant_in_r2scan": 19.14, "electronic_dielectric_constant_in_r2scan": 4.52, "gap_in_hse06_ev": 5.62, "gap_in_r2scan_ev": 4.49, "cells_found_to_trap_one_hole_stably_with_nothing_added_in_hse06": "6 of 6", "level_of_that_hole_above_valence_edge_in_hse06_ev": {"mean": 1.0, "standard_deviation": 0.14, "sites": 6}, "cells_found_to_trap_one_electron_stably_with_nothing_added_in_hse06": "5 of 5", "level_of_that_electron_above_valence_edge_in_hse06_ev": {"mean": 5.04, "standard_deviation": 0.13, "sites": 5}}, "run_times": ["a batch of r²SCAN relaxations in our DFT code, 129 runs (108 atoms): 16 to 889 s each on 16 vCPUs (AMD EPYC).", "a batch of HSE06 relaxations in our DFT code, 44 runs (108 atoms): 51 to 1,703 s each on 16 vCPUs (AMD EPYC, Intel Xeon).", "a batch of HSE06 single points in our DFT code, 6 runs (108 atoms): 332 to 505 s each on 16 vCPUs (AMD EPYC)."]}